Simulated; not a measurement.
{"formula": "Ta8CN7", "space_group": "Fm-3m", "property": "phonon-limited electrical resistivity", "method": {"name": "An attempt at harmonic phonons and their coupling to the electrons by linear response in r²SCAN, without spin–orbit coupling", "program": "dft", "known_error": "In our tests, several metals that have been made had an imaginary phonon in PBEsol, and of the 48 that didn't, three had one in r²SCAN."}, "values": {"resistivity_300K_microohm_cm": null}, "structure": {"cell": {"a": 8.817}, "sites": [["Ta", "8c", 0.25, 0.25, 0.25], ["Ta", "24e", 0.2426, 0, 0], ["C", "4a", 0, 0, 0], ["N", "4b", 0.5, 0.5, 0.5], ["N", "24d", 0, 0.25, 0.25]], "relaxed_in": "r²SCAN", "starting_structure": "an ordered model of a disordered alloy, made by putting other elements into a structure from the Materials Project or the Crystallography Open Database and relaxing it with the learned potential PET-OMat"}, "ground_state": {"method": "r²SCAN", "program": "dft", "energy_above_hull_meV_per_atom": 325, "magnetic_order": "none"}, "notes_on_the_results": {"notes": ["No value is given. In r²SCAN it has an imaginary harmonic phonon, of 27.4i meV at Γ. The crystal may distort, or be held by its atoms' own motion, or the functional may be wrong. Over the three modes of that frequency, N has 75% of the atoms' mean square displacement and Ta 22%. Of the mean square motion between N and its nearest neighbours (Ta), 5% is along the bonds and the rest across them. The run stops at the first phonon past about 2.5i meV, so any that it hadn't reached may be more strongly imaginary. Spin–orbit coupling is left out, which may matter with Ta."]}, "run_times": {"this_property": ["r²SCAN single point, 2 runs (16 atoms): 5 s (4×4×4 k-mesh) and 10 s (8×8×8 k-mesh) on 4 vCPUs (AMD EPYC).", "r²SCAN relaxation (16 atoms, 6×6×6 k-mesh, 3 steps): 9 s on 4 vCPUs (AMD EPYC).", "r²SCAN DFPT electron–phonon coupling with its ground state, Boltzmann resistivity and Eliashberg equations, stopped early after an imaginary phonon (16 atoms, 6×6×6 k-mesh, 2×2×2 q-mesh): 7.9 min on 60 vCPUs (Intel Xeon).", "Together these used 7.9 vCPU-hours."]}}